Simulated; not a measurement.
{"formula": "Y4N3", "space_group": "I4/mmm", "property": "electric field gradients and quadrupole couplings", "method": {"name": "r²SCAN", "program": "dft", "known_error": "In our tests on 74 crystals, 83 quadrupole couplings of various elements lay typically 10% from the measured ones, and within 25% four times in five, though small ones can be far off."}, "notes": ["The gradients are for atoms at rest. Vzz is the tensor's principal value of largest size. A coupling is the size of eQVzz/h, for the isotope's tabulated quadrupole moment Q (Stone, IAEA, INDC(NDS)-0833, 2021). A site's number counts its element's sites in the structure's order."], "caution": "Some of these results are doubtful; see the notes after them.", "structure": {"cell": {"a": 4.917, "c": 9.83}, "sites": [["Y", "4c", 0, 0.5, 0], ["Y", "4e", 0, 0, 0.2391], ["N", "2a", 0, 0, 0], ["N", "4d", 0, 0.5, 0.25]], "relaxed_in": "r²SCAN", "starting_structure": "a calculated one from the Alexandria database"}, "values": {"sites": {"Y1": {"Vzz_1e21_V_per_m2": 14.4, "asymmetry": 0.13}, "Y2": {"Vzz_1e21_V_per_m2": 5.62, "asymmetry": 0.0}, "N1": {"Vzz_1e21_V_per_m2": -1.31, "asymmetry": 0.0, "Vzz_axis": "along c (towards a neighbouring Y)", "isotope": "14N", "quadrupole_coupling_size_MHz": 0.647, "highest_NQR_line_MHz": 0.485}, "N2": {"Vzz_1e21_V_per_m2": 0.25, "asymmetry": 0.0, "Vzz_axis": "along c (towards a neighbouring Y)", "isotope": "14N", "quadrupole_coupling_size_MHz": 0.122, "highest_NQR_line_MHz": 0.092}}}, "ground_state": {"method": "r²SCAN", "program": "dft", "energy_above_hull_meV_per_atom": 69, "magnetic_order": "none"}, "notes_on_the_results": {"notes": ["By Löwdin's projections, N1's p orbital along the axis of Vzz holds 1.44 electrons, and the two across it 1.41 each on average; N2's p orbital along the axis of Vzz holds 1.42 electrons, and the two across it 1.43 each on average. These counts move charge from anions to cations, so they compare only between sites with like neighbours, and to about 0.03 electron. In our tests an imbalance of under 0.2 electron followed the gradient poorly.", "At Y1 and Y2, a coarser mesh of k-points may change the gradient by up to a quarter, or by 0.04 × 10²¹ V/m² where it is small."]}, "run_times": {"this_property": ["r²SCAN single point with electric field gradients (7 atoms, 3,456 k-points): 10 s on 16 vCPUs (AMD EPYC).", "r²SCAN single point with electric field gradients (7 atoms, 1,600 k-points): 14 s on 4 vCPUs (AMD EPYC).", "r²SCAN single point (7 atoms, 800 k-points): 12 s on 4 vCPUs (AMD EPYC).", "Together these used 4.4 vCPU-minutes."]}}